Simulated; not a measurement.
{"formula": "Y3GaS6", "space_group": "Cmc2_1", "property": "point defect", "of": {"defect": "interstitial H"}, "method": {"name": "r²SCAN supercell at one k-point, searched from several starting structures in PBEsol, corrected for its size, and set against HSE06's band edges", "program": "VASP 6.6.1, with our DFT code for the band edges and the permittivity, and pydefect 0.10.1 for the correction", "known_error": "Hydrogen's levels were 0.07 eV from measured ones on average in eight semiconductors, though in wide gaps it came out deep where a shallow state is also seen; formation energies were 0.5 eV off for Schottky and Frenkel pairs, nearly all in halides, and a like calculation of neutral oxygen vacancies was 0.8 eV off."}, "notes": ["Charges from +1 to −1 were calculated, in a supercell of 60 atoms whose images lie 10.7 Å apart. There, at one mean-value k-point, away from Γ, VASP relaxed eleven defect structures with PBEsol, and then, with r²SCAN, the best at each charge that the defect held. A relaxation stops, often at its first step in the second functional, once it is predicted to gain under 4 meV more in the first or 8 meV in the second, and that gain is counted. One that runs out of steps may have up to 50 meV left. The size correction (after Kumagai and Oba) uses a static permittivity of 12.3 to 13.3 by axis.", "Only its likeliest places were calculated, so a lower one may have been missed. Only the nearest neighbours are listed, so longer bonds may be left out. HSE06 often makes so wide a gap too narrow, by a few tenths of an eV or, in the widest, by over 2 eV, so levels may lie further from one edge or both than is given, and one just inside the true gap may be missed. The edges' error also passes into the formation energies of charged states, and of those with a shallow or localised carrier.", "The remaining notes are on the crystal's structure and ground state.", "The gap in r²SCAN is typically 20 to 30% too narrow, by our tests."], "values": {"host_band_gap_eV": 3.1, "stable_charges": [1, -1], "transition_levels": [{"charges": "+1/-1", "above_valence_band_eV": 1.79, "below_conduction_band_eV": 1.31}], "formation_energy_with_fermi_level_at_valence_band_top_eV": {"+1": -0.19, "0": 2.55, "-1": 3.39}, "formation_energy_with_fermi_level_in_mid_gap_eV": 1.36, "growth_for_these_energies": {"favours_the_defect": "most", "chemical_potentials_from_elements_at_0_K_eV": {"H": -0.71}, "in_equilibrium_with": ["H₂ gas at 1000 K and 1 bar"]}}, "structure": {"cell": {"a": 10.694, "b": 13.287, "c": 6.451}, "sites": [["Y", "4a", 0, 0.0984, 0], ["Y", "8b", 0.185, 0.4002, 0.0875], ["Ga", "4a", 0, 0.2996, 0.6251], ["S", "4a", 0, 0.2832, 0.2758], ["S", "4a", 0, 0.459, 0.7691], ["S", "8b", 0.1626, 0.03, 0.2928], ["S", "8b", 0.1647, 0.2331, 0.8025]], "relaxed_in": "r²SCAN", "starting_structure": "a calculated one from the Materials Project"}, "ground_state": {"method": "r²SCAN", "program": "our DFT code", "energy_above_hull_meV_per_atom": 0, "magnetic_order": "none"}, "notes_on_the_results": {"notes": ["Aligned by the mean electrostatic potential, HSE06's valence-band top lies 0.39 eV below r²SCAN's, and its conduction-band bottom 0.19 eV above r²SCAN's, whose gap is 2.52 eV with the supercell's settings. Unless it is said below, a deep level stays put while those edges move, so its depth changes by that edge's shift.", "The level (+1/−1) takes more than one electron at once (negative U), and there the charge 0 lies 0.95 eV higher.", "At a charge of +1, it has 1 S at 1.36 Å. At a charge of −1, it has 2 Y at 2.08 to 2.15 Å.", "H₂ is taken as no richer than at 1000 K and 1 bar, and all else is at 0 K. Steam and hydrogen's other gaseous compounds are counted only as solids at 0 K, so in a crystal that hydrogen reduces easily the true formation energy is higher. With the Fermi level less than 0.19 eV above the valence-band top its energy is below zero, so it would form until it had pushed the Fermi level back."]}, "run_times": {"this_property": ["Our DFT code, r²SCAN single point (20 atoms, 24 k-points): 18 s on 4 vCPUs (AMD EPYC).", "Our DFT code, HSE06 single point with band energies (20 atoms, 36 k-points, bands at 3 k-points): 2.4 min on 32 vCPUs (AMD EPYC).", "Our DFT code, r²SCAN single point with band energies (20 atoms, 54 k-points, bands at 4 k-points): 39 s on 4 vCPUs (AMD EPYC).", "Our DFT code, r²SCAN DFPT Γ-point phonons, permittivity and Born charges with their ground state (20 atoms, 48 k-points, further k-points of its own for the field's response): 91 s on 16 vCPUs (AMD EPYC).", "pydefect, finite-size charge corrections, 11 runs: 1 to 2 s each on 4 vCPUs (AMD EPYC), summing to 21 s.", "Its runs, timed or not, include those on the perfect crystal, and any on an element, but not those behind its hull of competing phases."]}}